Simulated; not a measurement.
{"formula": "Sc3NpS6", "space_group": "P2_1/m", "property": "relaxed structure and formation energy", "method": {"name": "r²SCAN", "program": "dft", "known_error": "On compounds of Pa to Cm in our tests, with or without rVV10, it missed over 50 measured formation enthalpies by 0.07 to 0.08 eV per atom and 147 volumes by 2.2% on average."}, "notes": ["A learned potential took the relaxation's first steps, and DFT finished it. No distortion of lower symmetry was looked for, except any that an order of spins or orbitals brings, so the crystal may be unstable against one.", "The values with spin–orbit coupling rest on a further run, with no atom moved and the spins started along c. All the others leave it out. With Pa to Cm we haven't tested the coupling's effect on the formation energy against measurement, and it can differ much between functionals and between programs.", "The hull is built from a list of measured and predicted phases of these elements, in the same method. Most of those were relaxed by a learned potential and then loosely by DFT, which in a few left the potential's cell as it was.", "In our tests the cohesive energies of 22 transition metals missed by 0.4 eV per atom on average, and a compound carries its elements' errors in proportion.", "In our tests the cohesive energies of Th to Cm missed by up to 1 eV per atom.", "A label such as Sc1 counts that element's sites, in the structure's order.", "The formation energy is relative to hcp Sc (ferromagnetic in r²SCAN, unlike the real metal; the moments lower that metal by about 40 meV per Sc atom), α-Np and orthorhombic S₈.", "Our list of phases has no other structure of this formula, so none was compared.", "A partly filled 5f shell has several states in r²SCAN, and a calculation can end in one that is up to 0.1 eV per atom above the lowest, with another gap and another ranking of the magnetic orders.", "The moments on neptunium are the spins alone, without the orbital moment, which opposes the spin and is usually as large or larger. The real moments on neptunium, and their order, may be quite different, or they may vanish.", "Neptunium has no stable isotope, so this crystal is radioactive.", "Its two gaps alone don't show whether spin–orbit coupling has inverted the bands.", "With spin–orbit coupling a gap in r²SCAN is usually too narrow, unless the bands are inverted, so it needn't be nearer the real one than the gap without.", "r²SCAN can choose the wrong magnetic order, or give one to a crystal that really has none."], "caution": "Some of these results are doubtful; see the notes after them.", "structure": {"cell": {"a": 10.67, "b": 3.797, "c": 10.841, "beta": 109.45}, "sites": [["Sc", "2e", 0.0532, 0.25, 0.1633], ["Sc", "2e", 0.3411, 0.25, 0.9111], ["Sc", "2e", 0.8218, 0.25, 0.4999], ["Np", "2e", 0.446, 0.25, 0.3011], ["S", "2e", 0.0239, 0.25, 0.3874], ["S", "2e", 0.1091, 0.25, 0.9434], ["S", "2e", 0.3772, 0.25, 0.5371], ["S", "2e", 0.5816, 0.25, 0.9123], ["S", "2e", 0.7019, 0.25, 0.2496], ["S", "2e", 0.7729, 0.25, 0.7321]], "relaxed_in": "r²SCAN", "before_relaxation": {"source": "a calculated one from the Alexandria database", "space_group": "P2_1/m", "cell": {"a": 10.648, "b": 3.763, "c": 10.773, "beta": 109.22}, "sites": [["Sc", "2e", 0.0588, 0.25, 0.1633], ["Sc", "2e", 0.3422, 0.25, 0.9141], ["Sc", "2e", 0.8221, 0.25, 0.5003], ["Np", "2e", 0.4492, 0.25, 0.3044], ["S", "2e", 0.0225, 0.25, 0.3858], ["S", "2e", 0.1079, 0.25, 0.9403], ["S", "2e", 0.3792, 0.25, 0.5367], ["S", "2e", 0.5817, 0.25, 0.9072], ["S", "2e", 0.6998, 0.25, 0.2503], ["S", "2e", 0.7668, 0.25, 0.7299]]}}, "values": {"formation_energy_eV_per_atom": -2.182, "energy_above_hull_meV_per_atom": 15, "cohesive_energy_eV_per_atom": 5.6, "band_gap_eV": 0.22, "gap_is_direct": true, "least_direct_gap_eV": 0.22, "density_g_per_cm3": 4.53, "volume_Å3_per_atom": 20.7, "magnetic_order": "ferromagnetic", "kind_of_order_is_decided_in_this_method": false, "net_moment_μB_per_formula_unit": 4.0, "formation_energy_with_spin_orbit_eV_per_atom": -2.163, "band_gap_with_spin_orbit_eV": 0.12, "dimensions_of_bonding": 3, "is_polar": false, "nearest_neighbours_Å": {"Sc–S": 2.51, "Np–S": 2.83}, "neighbours": {"Sc1 and Sc2": "6 S at 2.51 to 2.64 Å [ScS₆ octahedron, angles 83 to 99°]", "Sc3": "7 S at 2.54 to 2.81 Å", "Np": "8 S at 2.83 to 2.96 Å", "S1 and S2": "4 Sc at 2.54 to 2.81 Å", "S3": "2 Sc at 2.78 Å and 3 Np (2 at 2.83 and 1 at 2.89 Å)", "S4": "3 Sc (1 at 2.56 and 2 at 2.63 Å) and 2 Np at 2.93 Å", "S5": "3 Sc (2 at 2.51 and 1 at 2.59 Å) and 1 Np at 2.96 Å", "S6": "3 Sc (2 at 2.63 and 1 at 2.74 Å) and 2 Np at 2.94 Å"}, "shortest_distances_of_other_pairs_Å": {"Sc–Sc": 3.8, "Np–Np": 3.8, "Sc–Np": 3.87}, "lowest_mixture_of_other_formulas": [{"formula": "Sc2S3", "space_group": "Fddd", "share_of_atoms": 0.5, "formation_energy_eV_per_atom": -2.197, "structure_is_from": "the Materials Project"}, {"formula": "ScNpS3", "space_group": "Cmcm", "share_of_atoms": 0.5, "formation_energy_eV_per_atom": -2.197, "structure_is_by_analogy": true}], "energy_above_that_mixture_meV_per_atom": 15}, "notes_on_the_results": {"notes": ["Through its 6 S, Sc1 shares edges with 6 Sc and 1 Np, and corners with 4 Sc (Sc–S–Sc 118 to 140°) and 2 Np. Through its 6 S, Sc2 shares edges with 4 Sc and 3 Np, and corners with 5 Sc (Sc–S–Sc 118 to 130°) and 2 Np. Through its 7 S, Sc3 shares a face with 1 Np, edges with 6 Sc and 2 Np, and corners with 3 Sc and 2 Np. Through its 8 S, Np shares faces with 1 Sc and 2 Np, edges with 6 Sc and 2 Np, and corners with 6 Sc.", "The magnetic order is undecided, since the lowest states are too close to rank with confidence.", "The band gap is direct, at Γ. Both edges of the gap belong to the majority spin. r²SCAN puts the filled 5f levels of neptunium too high and the empty ones too low, so the real gap may be much wider than r²SCAN's."]}, "run_times": {"relaxation_and_ground_state": ["The learned potential PET-OMat, first guess at the structure, which DFT may not use (20 atoms): 8 s on 4 vCPUs (AMD EPYC).", "r²SCAN single point (20 atoms, 24 k-points, spin-polarised): 2.1 min on 4 vCPUs (Intel Xeon).", "r²SCAN single point, 18 runs (spin-polarised): from 20 s (20 atoms, 36 k-points, light settings) to 5.4 min (80 atoms, 18 k-points, light settings) on 16 vCPUs (Intel Xeon), summing to 21 min.", "r²SCAN relaxation (20 atoms, 90 k-points, spin-polarised, 8 steps): 8.9 min on 16 vCPUs (Intel Xeon).", "r²SCAN single point with band energies, 3 runs (20 atoms, spin-polarised): from 18 s (36 k-points, bands at 16 k-points) to 2.0 min (100 k-points, bands at 116 k-points) on 16 vCPUs, summing to 3.7 min.", "r²SCAN+SOC single point with band energies, 2 runs (20 atoms, 36 k-points): 5.5 min (bands at 16 k-points) and 18 min (with a search for the band edges over many further k-points) on 16 vCPUs (Intel Xeon).", "Together these used 15 vCPU-hours."]}}